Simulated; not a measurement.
{"subject": "A step of wet etching: the Si–O bond of SiF₃–OSi(OH)₃, attacked in water by HF with acetic acid, with 3 further water molecules", "context": "The cluster is a free molecule that stands for one site of SiO₂, with no lattice to hold it. The etchant is met in HF diluted with acetic acid. Clusters and etchants are crossed systematically, so this needn't be a workable etch, and one step's rate isn't a film's etch rate.", "cluster_smiles": "O[Si](O)(O)[O:2][Si:1](F)(F)F", "etchant_smiles": "[FH:3].CC(O)=O", "numbered_atoms": "1 is the centre, 2 leaves it, and 3 or an atom like it attacks. Protons on N, O, S and halogens are free to move, so the names are of the starting forms.", "total_charge": 0, "method": {"search": "A learned potential (OrbMol-v2), with a correction for the solvent that we fitted to DFT, searched at random for the complexes, intermediates and saddles, with protons passing directly or by way of the other molecules. It kept only paths on which the named etchant breaks the named bond, though a water may bind the centre too, and which leave the cluster's other bonds whole. So an attack by another of the molecules, on another bond or on a capping group may be faster. Most of that search ran on a quicker network that we taught to copy the potential, which then refined the lowest. All structures are closed shells, so no path by way of radicals, or of the solid's own electrons and holes, was searched.", "structures_and_vibrations": "B3LYP-D4 in PySCF, in a C-PCM continuum of water with SMD's radii (but at least 2 Å for metals), then converged the lowest candidates, followed each saddle downhill to both its ends by relaxations in short steps, and gave the vibrations, by differences of its forces. Its basis is def2-SVP on H to F, and def2-TZVP on heavier atoms without the main groups' f functions, with diffuse functions on N, chalcogens and halogens. Every structure, vibration and energy here is from DFT or beyond. ", "energies": "Final energies are single points by PySCF, in the def2-TZVPD basis with density fitting, in SMD's continuum of water at 25 °C, with SMD18's radii for Br and I and at least 2 Å for each metal. Elements past Kr have def2's scalar-relativistic core potentials, and there is no other relativity, no spin–orbit coupling and no counterpoise correction. The second continuum is C-PCM, with 1.2 times the van der Waals radii (1.32 Å for H, and at least 2.4 Å for metals) and no surface tensions. The values in a vacuum are on the same structures. There most ions with two or more negative charges don't bind their last electrons, which only the basis holds in. CCSD(T) is a composite estimate of its basis limit in a vacuum, with ωB97M-V's solvation energy added: Hartree–Fock in quadruple zeta, MP2's correlation extrapolated from triple and quadruple zeta (both by PySCF), and Psi4's DLPNO-CCSD(T) less its local MP2 in triple zeta, with its normal cut-offs, but for a tight one on pairs and looser ones on triples. The bases are jun-cc-pV(n+d)Z for H, B to F and Al to Cl, cc-pwCVnZ for the d block, and aug-cc-pwCVnZ less its highest diffuse shell for the heavier p block, with core potentials from Cu on. The d block's outer cores and the heavier p block's d shells are correlated, and other cores are frozen. On 14 small reactions of ours, the local approximation was 0.014 eV (0.6% of their mean size) from canonical CCSD(T) on average, and at most 0.04 eV (3%), and bound every complex a little too weakly.", "charges_and_bond_orders": "Charges, Wiberg's bond orders (both in intrinsic atomic orbitals) and frontier levels are ωB97M-V's in SMD. Atoms are numbered by their lines in that point's own structure, and angles are in degrees.", "free_energies": "A free energy adds to each method's energy the zero-point and thermal terms of a rigid rotor and harmonic oscillator, with Grimme's free-rotor entropy for soft modes, at 1 mol/L. Each state is the lowest arrangement that was found for it, with no symmetry number or entropy of conformers, so values are for one bond. Changes of conformer and of hydrogen bonds, the moves of protons away from an intermediate's centre or within the reactants' and products' complexes, and a metal's uptake of water are all taken to be fast.", "barriers_and_rates": "The barrier is the largest rise in free energy along the path, from the separate reactants, their complex, or any intermediate that is reached before that rise's top. B3LYP-D4, with estimated thermal terms, judges which minima off the path are so reached. But where such a minimum seemed deep enough to raise the barrier, and its way in lay within about 30 kJ/mol of that top, ωB97M-V at 25 °C settles it for all methods. Every method's barrier is along the path that is lowest by ωB97M-V, which needn't be its own lowest. Rates are Eyring's, with no tunnelling or recrossing. The continuum is that of pure water at 25 °C at every temperature, which is a rough stand-in for a hot or concentrated bath, and its own entropy is counted in the energy. Bringing molecules together costs a gas's entropy here, so a barrier from the separate reactants probably grows too fast with temperature, by roughly 15 kJ/mol in 100 K, and these rates give no reliable activation energy."}, "known_errors": "These calculations missed their check against measurements, in every method. On 31 measured rates of molecules in water, ωB97M-V's barriers are 13 kJ/mol (17%) off on average, which is over a hundredfold in rate. It orders 49 of 53 clearly different pairs of molecules' rates rightly, but its differences are about as far off as the measured ones are large. Against 19 etch rates of Si, Ge and their compounds, each taken as one site's barrier, it's 27 kJ/mol (30%) off, and orders only 16 of 21 clear pairs rightly, so it doesn't predict selectivities. Its 22 activation energies are 30 kJ/mol (51%) too low on average. No molecule tested an oxidation, fluoride's attack on Si, or any bond of Si or Ge but Si–O, and nothing tested HfO₂, ZrO₂, a low-k film or any III–V compound but AlN. For Si–O bonds, ωB97M-V's barriers are 13 kJ/mol (19%) too high on average for four methylsiloxanes with H₃O⁺ and OH⁻, but 30 (30%) too low against six etch rates of silica. In our own tests, three new searches in place of the one, with an earlier and less thorough way of following them up, moved 102 barriers by 4 kJ/mol (6%) on average, 13 of them by over 10, and by at most 26. Converging and vibrating the structures again in a triple-zeta basis on every atom moved 21 smaller cases' barriers by 1.2 kJ/mol (1.4%) on average, and by at most 4. The forces leave out the grid's response. Adding it, on a finer grid, moved 34 structures' free energies by 0.3 kJ/mol on average (0.4% of a typical barrier), and by at most 3.", "separate_reactants": {"about": "The zero of every level is the cluster alone at 1 mol/L, and the etchant together with its waters at 1 mol/L, each in the continuum. That leaves out the coming together of C₂H₄O₂ and HF from a dilute bath, whose free energy is +5 kJ/mol by ωB97M-V at 1 mol/L, from three waters round each.", "cluster": {"centre": "Si6", "centre's_charge": 2.16, "centre's_neighbours": [{"atoms": "Si6–O5", "group": "O(Si), which leaves", "length_ang": 1.58, "bond_order": 0.79, "charge": -1.03, "hydrogen_bonds_accepted": 0}, {"atoms": "Si6–F7", "group": "F", "length_ang": 1.584, "bond_order": 0.66, "charge": -0.57, "hydrogen_bonds_accepted": 0, "angle_from_the_leaving_atom": 112}, {"atoms": "Si6–F8", "group": "F", "length_ang": 1.582, "bond_order": 0.67, "charge": -0.57, "hydrogen_bonds_accepted": 0, "angle_from_the_leaving_atom": 111}, {"atoms": "Si6–F9", "group": "F", "length_ang": 1.584, "bond_order": 0.66, "charge": -0.57, "hydrogen_bonds_accepted": 0, "angle_from_the_leaving_atom": 112}], "highest_filled_eV": -11.769, "lowest_empty_eV": 0.443, "imaginary_modes_counted_as_real_per_cm": ["36i"]}, "etchant_with_its_waters": {"molecules": "C₂H₄O₂ + HF + 3 H₂O", "highest_filled_eV": -10.749}}, "mechanism": "associative: the centre takes a new group, and the bond breaks afterwards", "lowest_path_found": [{"point": "the reactants' complex", "molecules": "Si₂H₃O₄F₃ + C₂H₄O₂ + HF + 3 H₂O", "free_energy_at_25_C_kJ_per_mol": {"ωB97M-V": 14.0, "PBE0-D3(BJ)": 10.1, "r²SCAN-D4": 5.2, "LC-ωPBE-D3(BJ)": 13.9, "ωB97M-V in C-PCM": 20.3}, "energy_without_thermal_terms_by_ωB97M-V_kJ_per_mol": -49.5, "centre": "Si6", "centre's_charge": 2.15, "centre's_neighbours": [{"atoms": "Si6–O5", "group": "O(Si), which leaves", "length_ang": 1.573, "bond_order": 0.79, "charge": -1.02, "hydrogen_bonds_accepted": 0}, {"atoms": "Si6–F7", "group": "F", "length_ang": 1.586, "bond_order": 0.66, "charge": -0.57, "hydrogen_bonds_accepted": 0, "angle_from_the_leaving_atom": 111}, {"atoms": "Si6–F8", "group": "F", "length_ang": 1.584, "bond_order": 0.66, "charge": -0.56, "hydrogen_bonds_accepted": 0, "angle_from_the_leaving_atom": 112}, {"atoms": "Si6–F9", "group": "F", "length_ang": 1.582, "bond_order": 0.66, "charge": -0.56, "hydrogen_bonds_accepted": 0, "angle_from_the_leaving_atom": 113}], "imaginary_modes_counted_as_real_per_cm": ["6i"]}, {"point": "saddle 1", "what": "Between the two ends of its descents, Si6–F10 forms and H21 moves from F10 to O16.", "unstable_mode_per_cm": "194i", "that_mode_mostly_changes": ["Si6–F10", "O16–H21", "F10–H21"], "free_energy_at_25_C_kJ_per_mol": {"ωB97M-V": 25.1, "PBE0-D3(BJ)": 27.6, "r²SCAN-D4": 19.4, "LC-ωPBE-D3(BJ)": 28.3, "ωB97M-V in C-PCM": 33.6}, "energy_without_thermal_terms_by_ωB97M-V_kJ_per_mol": -43.7, "centre": "Si6", "centre's_charge": 2.1, "centre's_neighbours": [{"atoms": "Si6–O5", "group": "O(Si), which leaves", "length_ang": 1.589, "bond_order": 0.77, "charge": -1.02, "hydrogen_bonds_accepted": 0}, {"atoms": "Si6–F7", "group": "F", "length_ang": 1.616, "bond_order": 0.61, "charge": -0.6, "hydrogen_bonds_accepted": 0, "angle_from_the_leaving_atom": 103}, {"atoms": "Si6–F8", "group": "F", "length_ang": 1.592, "bond_order": 0.65, "charge": -0.57, "hydrogen_bonds_accepted": 0, "angle_from_the_leaving_atom": 119}, {"atoms": "Si6–F9", "group": "F", "length_ang": 1.591, "bond_order": 0.65, "charge": -0.57, "hydrogen_bonds_accepted": 0, "angle_from_the_leaving_atom": 117}, {"atoms": "Si6–F10", "group": "F", "length_ang": 2.325, "bond_order": 0.17, "charge": -0.59, "hydrogen_bonds_accepted": 1, "angle_from_the_leaving_atom": 83}], "other_changing_bonds": [{"atoms": "F10–H21", "length_ang": 1.143, "bond_order": 0.4}, {"atoms": "O16–H21", "length_ang": 1.204, "bond_order": 0.42}]}, {"point": "intermediate 1", "what": "an adduct", "molecules": "Si₂H₃O₄F₄⁻ + C₂H₄O₂ + H₃O⁺ + 2 H₂O", "free_energy_at_25_C_kJ_per_mol": {"ωB97M-V": -4.5, "PBE0-D3(BJ)": -2.2, "r²SCAN-D4": -7.8, "LC-ωPBE-D3(BJ)": -3.4, "ωB97M-V in C-PCM": 12.4}, "energy_without_thermal_terms_by_ωB97M-V_kJ_per_mol": -82.9, "centre": "Si6", "centre's_charge": 2.06, "centre's_neighbours": [{"atoms": "Si6–O5", "group": "O(Si), which leaves", "length_ang": 1.641, "bond_order": 0.69, "charge": -1.03, "hydrogen_bonds_accepted": 0}, {"atoms": "Si6–F7", "group": "F", "length_ang": 1.676, "bond_order": 0.54, "charge": -0.64, "hydrogen_bonds_accepted": 0, "angle_from_the_leaving_atom": 93}, {"atoms": "Si6–F8", "group": "F", "length_ang": 1.632, "bond_order": 0.6, "charge": -0.6, "hydrogen_bonds_accepted": 0, "angle_from_the_leaving_atom": 120}, {"atoms": "Si6–F9", "group": "F", "length_ang": 1.631, "bond_order": 0.6, "charge": -0.6, "hydrogen_bonds_accepted": 0, "angle_from_the_leaving_atom": 120}, {"atoms": "Si6–F10", "group": "F", "length_ang": 1.744, "bond_order": 0.46, "charge": -0.6, "hydrogen_bonds_accepted": 1, "angle_from_the_leaving_atom": 92}]}, {"point": "saddle 2", "what": "Between the two ends of its descents, Si6–O15 forms.", "unstable_mode_per_cm": "70i", "that_mode_mostly_changes": ["Si6–O15"], "free_energy_at_25_C_kJ_per_mol": {"ωB97M-V": 15.0, "PBE0-D3(BJ)": 21.7, "r²SCAN-D4": 11.6, "LC-ωPBE-D3(BJ)": 18.4, "ωB97M-V in C-PCM": 28.7}, "energy_without_thermal_terms_by_ωB97M-V_kJ_per_mol": -63.0, "centre": "Si6", "centre's_charge": 2.04, "centre's_neighbours": [{"atoms": "Si6–O5", "group": "O(Si), which leaves", "length_ang": 1.658, "bond_order": 0.64, "charge": -1.02, "hydrogen_bonds_accepted": 0}, {"atoms": "Si6–F7", "group": "F", "length_ang": 1.647, "bond_order": 0.59, "charge": -0.61, "hydrogen_bonds_accepted": 0, "angle_from_the_leaving_atom": 149}, {"atoms": "Si6–F8", "group": "F", "length_ang": 1.695, "bond_order": 0.52, "charge": -0.6, "hydrogen_bonds_accepted": 1, "angle_from_the_leaving_atom": 90}, {"atoms": "Si6–F9", "group": "F", "length_ang": 1.629, "bond_order": 0.59, "charge": -0.61, "hydrogen_bonds_accepted": 0, "angle_from_the_leaving_atom": 107}, {"atoms": "Si6–F10", "group": "F", "length_ang": 1.709, "bond_order": 0.5, "charge": -0.59, "hydrogen_bonds_accepted": 1, "angle_from_the_leaving_atom": 90}, {"atoms": "Si6–O15", "group": "OH₂", "length_ang": 2.752, "bond_order": 0.08, "charge": -0.7, "hydrogen_bonds_accepted": 1, "angle_from_the_leaving_atom": 75}]}, {"point": "intermediate 2", "what": "an adduct", "molecules": "Si₂H₅O₅F₄⁻ + C₂H₄O₂ + H₃O⁺ + H₂O", "free_energy_at_25_C_kJ_per_mol": {"ωB97M-V": -4.4, "PBE0-D3(BJ)": 7.7, "r²SCAN-D4": -6.3, "LC-ωPBE-D3(BJ)": -1.6, "ωB97M-V in C-PCM": 17.4}, "energy_without_thermal_terms_by_ωB97M-V_kJ_per_mol": -89.4, "centre": "Si6", "centre's_charge": 1.98, "centre's_neighbours": [{"atoms": "Si6–O5", "group": "O(Si), which leaves", "length_ang": 1.709, "bond_order": 0.57, "charge": -1.04, "hydrogen_bonds_accepted": 0}, {"atoms": "Si6–F7", "group": "F", "length_ang": 1.684, "bond_order": 0.53, "charge": -0.64, "hydrogen_bonds_accepted": 0, "angle_from_the_leaving_atom": 173}, {"atoms": "Si6–F8", "group": "F", "length_ang": 1.681, "bond_order": 0.53, "charge": -0.64, "hydrogen_bonds_accepted": 0, "angle_from_the_leaving_atom": 93}, {"atoms": "Si6–F9", "group": "F", "length_ang": 1.695, "bond_order": 0.51, "charge": -0.6, "hydrogen_bonds_accepted": 1, "angle_from_the_leaving_atom": 94}, {"atoms": "Si6–F10", "group": "F", "length_ang": 1.736, "bond_order": 0.46, "charge": -0.6, "hydrogen_bonds_accepted": 1, "angle_from_the_leaving_atom": 89}, {"atoms": "Si6–O15", "group": "OH₂", "length_ang": 1.931, "bond_order": 0.37, "charge": -0.68, "hydrogen_bonds_accepted": 0, "angle_from_the_leaving_atom": 87}]}, {"point": "saddle 3", "what": "Between the two ends of its descents, H27 moves from O17 to O5.", "unstable_mode_per_cm": "324i", "that_mode_mostly_changes": ["O17–H27", "O5–H27"], "free_energy_at_25_C_kJ_per_mol": {"ωB97M-V": 2.3, "PBE0-D3(BJ)": 12.3, "r²SCAN-D4": -2.9, "LC-ωPBE-D3(BJ)": 4.9, "ωB97M-V in C-PCM": 19.0}, "energy_without_thermal_terms_by_ωB97M-V_kJ_per_mol": -72.9, "centre": "Si6", "centre's_charge": 1.99, "centre's_neighbours": [{"atoms": "Si6–O5", "group": "OH(Si), which leaves", "length_ang": 1.854, "bond_order": 0.43, "charge": -0.89, "hydrogen_bonds_accepted": 0}, {"atoms": "Si6–F7", "group": "F", "length_ang": 1.662, "bond_order": 0.55, "charge": -0.63, "hydrogen_bonds_accepted": 0, "angle_from_the_leaving_atom": 177}, {"atoms": "Si6–F8", "group": "F", "length_ang": 1.678, "bond_order": 0.52, "charge": -0.61, "hydrogen_bonds_accepted": 1, "angle_from_the_leaving_atom": 89}, {"atoms": "Si6–F9", "group": "F", "length_ang": 1.674, "bond_order": 0.53, "charge": -0.6, "hydrogen_bonds_accepted": 1, "angle_from_the_leaving_atom": 90}, {"atoms": "Si6–F10", "group": "F", "length_ang": 1.692, "bond_order": 0.5, "charge": -0.6, "hydrogen_bonds_accepted": 1, "angle_from_the_leaving_atom": 87}, {"atoms": "Si6–O15", "group": "OH₂", "length_ang": 1.876, "bond_order": 0.41, "charge": -0.69, "hydrogen_bonds_accepted": 0, "angle_from_the_leaving_atom": 88}], "other_changing_bonds": [{"atoms": "O5–H27", "length_ang": 1.146, "bond_order": 0.47}, {"atoms": "O17–H27", "length_ang": 1.29, "bond_order": 0.35}]}, {"point": "intermediate 3", "what": "an adduct", "molecules": "Si₂H₆O₅F₄ + C₂H₄O₂ + 2 H₂O", "free_energy_at_25_C_kJ_per_mol": {"ωB97M-V": -0.9, "PBE0-D3(BJ)": 11.8, "r²SCAN-D4": -0.5, "LC-ωPBE-D3(BJ)": 3.2, "ωB97M-V in C-PCM": 11.2}, "energy_without_thermal_terms_by_ωB97M-V_kJ_per_mol": -81.0, "centre": "Si6", "centre's_charge": 2.0, "centre's_neighbours": [{"atoms": "Si6–O5", "group": "OH(Si), which leaves", "length_ang": 1.958, "bond_order": 0.35, "charge": -0.84, "hydrogen_bonds_accepted": 0}, {"atoms": "Si6–F7", "group": "F", "length_ang": 1.663, "bond_order": 0.55, "charge": -0.63, "hydrogen_bonds_accepted": 0, "angle_from_the_leaving_atom": 86}, {"atoms": "Si6–F8", "group": "F", "length_ang": 1.697, "bond_order": 0.49, "charge": -0.6, "hydrogen_bonds_accepted": 1, "angle_from_the_leaving_atom": 86}, {"atoms": "Si6–F9", "group": "F", "length_ang": 1.66, "bond_order": 0.55, "charge": -0.63, "hydrogen_bonds_accepted": 0, "angle_from_the_leaving_atom": 178}, {"atoms": "Si6–F10", "group": "F", "length_ang": 1.657, "bond_order": 0.54, "charge": -0.63, "hydrogen_bonds_accepted": 0, "angle_from_the_leaving_atom": 88}, {"atoms": "Si6–O15", "group": "OH₂", "length_ang": 1.831, "bond_order": 0.45, "charge": -0.71, "hydrogen_bonds_accepted": 0, "angle_from_the_leaving_atom": 87}], "imaginary_modes_counted_as_real_per_cm": ["37i"]}, {"point": "saddle 4", "what": "Between the two ends of its descents, Si6–O5 breaks.", "unstable_mode_per_cm": "42i", "that_mode_mostly_changes": ["O5–Si6"], "free_energy_at_25_C_kJ_per_mol": {"ωB97M-V": 13.6, "PBE0-D3(BJ)": 19.5, "r²SCAN-D4": 10.1, "LC-ωPBE-D3(BJ)": 17.1, "ωB97M-V in C-PCM": 28.8}, "energy_without_thermal_terms_by_ωB97M-V_kJ_per_mol": -60.6, "centre": "Si6", "centre's_charge": 2.07, "centre's_neighbours": [{"atoms": "Si6–O5", "group": "OH(Si), which leaves", "length_ang": 3.124, "bond_order": 0.03, "charge": -0.92, "hydrogen_bonds_accepted": 0}, {"atoms": "Si6–F7", "group": "F", "length_ang": 1.629, "bond_order": 0.61, "charge": -0.59, "hydrogen_bonds_accepted": 0, "angle_from_the_leaving_atom": 68}, {"atoms": "Si6–F8", "group": "F", "length_ang": 1.687, "bond_order": 0.51, "charge": -0.6, "hydrogen_bonds_accepted": 1, "angle_from_the_leaving_atom": 83}, {"atoms": "Si6–F9", "group": "F", "length_ang": 1.618, "bond_order": 0.61, "charge": -0.6, "hydrogen_bonds_accepted": 0, "angle_from_the_leaving_atom": 176}, {"atoms": "Si6–F10", "group": "F", "length_ang": 1.66, "bond_order": 0.55, "charge": -0.63, "hydrogen_bonds_accepted": 0, "angle_from_the_leaving_atom": 87}, {"atoms": "Si6–O15", "group": "OH₂", "length_ang": 1.724, "bond_order": 0.57, "charge": -0.73, "hydrogen_bonds_accepted": 0, "angle_from_the_leaving_atom": 72}], "other_imaginary_modes_counted_as_real_per_cm": ["16i"]}, {"point": "the products' complex", "molecules": "SiHOF₄⁻ + SiH₄O₄ + C₂H₄O₂ + H₃O⁺ + H₂O", "free_energy_at_25_C_kJ_per_mol": {"ωB97M-V": 6.3, "PBE0-D3(BJ)": 8.9, "r²SCAN-D4": 0.3, "LC-ωPBE-D3(BJ)": 10.3, "ωB97M-V in C-PCM": 27.2}, "energy_without_thermal_terms_by_ωB97M-V_kJ_per_mol": -76.6, "centre": "Si6", "centre's_charge": 2.05, "centre's_neighbours": [{"atoms": "Si6–O5", "group": "OH(Si), which leaves", "length_ang": 4.581, "bond_order": 0, "charge": -0.91, "hydrogen_bonds_accepted": 1}, {"atoms": "Si6–F7", "group": "F", "length_ang": 1.739, "bond_order": 0.47, "charge": -0.61, "hydrogen_bonds_accepted": 1}, {"atoms": "Si6–F8", "group": "F", "length_ang": 1.675, "bond_order": 0.53, "charge": -0.64, "hydrogen_bonds_accepted": 0}, {"atoms": "Si6–F9", "group": "F", "length_ang": 1.629, "bond_order": 0.6, "charge": -0.6, "hydrogen_bonds_accepted": 0}, {"atoms": "Si6–F10", "group": "F", "length_ang": 1.632, "bond_order": 0.6, "charge": -0.6, "hydrogen_bonds_accepted": 0}, {"atoms": "Si6–O16", "group": "OH", "length_ang": 1.657, "bond_order": 0.71, "charge": -0.88, "hydrogen_bonds_accepted": 1}]}], "barrier": {"at_25_C_kJ_per_mol": {"ωB97M-V": 25.1, "PBE0-D3(BJ)": 27.6, "r²SCAN-D4": 19.4, "LC-ωPBE-D3(BJ)": 28.3, "ωB97M-V in C-PCM": 33.6}, "range_over_the_methods_kJ_per_mol": 14.2, "that_range_as_percent_of_ωB97M-V's_barrier": 57, "by_ωB97M-V_it_runs": "from the separate reactants to saddle 1", "its_parts_by_ωB97M-V_kJ_per_mol": {"energy_in_a_vacuum": 8.1, "the_continuum": -51.8, "zero_point_energy": 6.4, "thermal_enthalpy": -2.3, "minus_T_times_entropy": 64.8}, "the_same_rise_by_the_structures'_B3LYP-D4_kJ_per_mol": 10.6}, "rates": [{"celsius": 25, "barrier_by_ωB97M-V_kJ_per_mol": 25.1, "log10_of_the_rate_per_second_with_1_mol_per_L_of_etchant_with_its_parts_together": {"ωB97M-V": 8.4, "PBE0-D3(BJ)": 8.0, "r²SCAN-D4": 9.4, "LC-ωPBE-D3(BJ)": 7.8, "ωB97M-V in C-PCM": 6.9}}, {"celsius": 80, "barrier_by_ωB97M-V_kJ_per_mol": 37.3, "log10_of_the_rate_per_second_with_1_mol_per_L_of_etchant_with_its_parts_together": {"ωB97M-V": 7.4, "PBE0-D3(BJ)": 7.0, "r²SCAN-D4": 8.2, "LC-ωPBE-D3(BJ)": 6.9, "ωB97M-V in C-PCM": 6.1}}], "net_reaction": {"about": "That bond's reaction with the neutral reagent, between separate molecules in the continuum with no explicit water, each at 1 mol/L but for water, which is pure. Against eight measured equilibria, ωB97M-V's net reactions are 28 kJ/mol (109%) too favourable for the four in which HF replaces a borate's OH, and 6 (47%) off on average for the rest. Against the NBS tables (Wagman et al., J. Phys. Chem. Ref. Data 11, Suppl. 2, 1982), ωB97M-V in SMD hydrates a lone HF 14 kJ/mol (43%) too weakly, and a water 4 kJ/mol (16%) too strongly, which by itself makes the side with HF too high.", "smiles": "F + O[Si](O)(O)O[Si](F)(F)F >> F[Si](F)(F)F + O[Si](O)(O)O", "free_energy_at_25_C_kJ_per_mol": {"ωB97M-V": -12.5, "PBE0-D3(BJ)": -11.0, "r²SCAN-D4": -15.7, "LC-ωPBE-D3(BJ)": -8.5, "CCSD(T)": -12.9, "ωB97M-V in C-PCM": -8.7}, "energy_without_thermal_terms_by_ωB97M-V_kJ_per_mol": -4.9}, "other_saddles_or_held_points": {"about": "These are the structures' own B3LYP-D4 energies, with no thermal terms, above the reactants' complex. None is on the paths above.", "list": [{"between": ["intermediate 2", "an adduct"], "is_a_saddle": true, "energy_kJ_per_mol": 4.7, "changing_bonds_ang": ["O–H 1.24", "O–H 1.17", "O–H 1.05", "O–H 1.48"]}, {"between": ["the products' complex", "an adduct"], "is_a_saddle": true, "energy_kJ_per_mol": 12.9, "changing_bonds_ang": ["O–Si 2.94"]}]}, "starts_in_the_search": 8309, "series": ["Si–OSi(OH)₃, with OH or F on the centre, in which what changes is the number of F groups on the centre", "SiF–OSi(OH)₃, with F or OSi(OH)₃ on the centre, in which what changes is the number of OSi(OH)₃ groups on the centre", "SiF₃ bound to another Si through O, in which what changes is the group that leaves", "SiF₃ bound to a glass's dopant through O, in which what changes is the group that leaves", "MF₃–OM(OH)₃, in which what changes is the element M", "MF₃–OSi(OH)₃, in which what changes is the element M", "SiF₃–OSi(OH)₃ with each etchant"], "structures_ang": {"the separate cluster": ["O -0.281 1.280 1.276", "Si -0.908 -0.029 0.536", "O -2.305 0.234 -0.246", "O -1.263 -1.268 1.523", "O 0.275 -0.456 -0.522", "Si 1.671 -0.263 -1.237", "F 1.926 1.240 -1.670", "F 1.758 -1.148 -2.545", "F 2.882 -0.685 -0.307", "H -0.795 1.749 1.951", "H -2.367 0.950 -0.896", "H -0.592 -1.604 2.136"], "the reactants' complex": ["O 0.415 -0.478 -1.380", "Si 0.153 1.124 -1.548", "O 1.366 2.012 -0.931", "O -0.121 1.526 -3.097", "O -1.250 1.472 -0.782", "Si -2.415 1.848 0.206", "F -3.083 3.227 -0.204", "F -3.579 0.773 0.187", "F -1.937 2.020 1.704", "F 1.446 2.032 1.674", "C -3.158 -2.625 1.114", "C -1.957 -1.822 0.721", "O -1.530 -2.065 -0.505", "O -1.422 -0.994 1.458", "O 2.622 -1.200 -0.121", "O 1.138 -0.289 1.950", "O 3.995 0.905 -1.093", "H 1.261 -0.805 -0.954", "H 1.427 2.099 0.059", "H 0.506 1.260 -3.786", "H 1.290 0.955 1.830", "H -2.961 -3.695 0.948", "H -4.003 -2.342 0.465", "H -3.417 -2.443 2.163", "H -0.771 -1.464 -0.769", "H 3.024 -2.073 -0.248", "H 3.279 -0.522 -0.433", "H 0.211 -0.533 1.694", "H 1.727 -0.711 1.273", "H 3.169 1.431 -1.119", "H 4.575 1.378 -0.476"], "saddle 1": ["O 0.664 0.051 -1.375", "Si 0.228 1.626 -1.434", "O 1.252 2.575 -0.617", "O 0.192 2.250 -2.941", "O -1.299 1.636 -0.857", "Si -2.573 1.494 0.081", "F -3.752 1.149 -0.968", "F -2.699 0.222 1.029", "F -3.167 2.827 0.714", "F -1.032 1.976 1.755", "C -2.228 -3.341 0.567", "C -1.130 -2.343 0.355", "O -1.119 -1.810 -0.851", "O -0.322 -2.032 1.230", "O 3.212 -0.692 -0.990", "O 0.556 0.307 2.201", "O 2.819 1.114 1.037", "H 1.616 -0.228 -1.303", "H 1.850 2.156 0.052", "H -0.505 1.968 -3.553", "H -0.257 1.163 1.966", "H -3.175 -2.785 0.671", "H -2.049 -3.922 1.479", "H -2.325 -4.002 -0.306", "H -0.388 -1.128 -0.968", "H 3.326 -1.636 -0.792", "H 3.851 -0.497 -1.696", "H 0.282 -0.536 1.752", "H 1.437 0.572 1.815", "H 3.152 0.440 0.398", "H 3.581 1.424 1.548"], "intermediate 1": ["O 0.569 0.091 -1.281", "Si 0.188 1.676 -1.487", "O 1.255 2.629 -0.712", "O 0.275 2.162 -3.046", "O -1.349 1.811 -0.993", "Si -2.422 1.791 0.248", "F -3.736 1.592 -0.774", "F -2.783 0.386 0.997", "F -3.049 3.195 0.793", "F -1.156 2.000 1.428", "C -2.072 -3.529 0.560", "C -1.102 -2.396 0.422", "O -1.118 -1.816 -0.755", "O -0.364 -2.037 1.345", "O 3.136 -0.686 -0.959", "O 0.543 0.219 2.148", "O 2.688 1.069 1.062", "H 1.513 -0.208 -1.247", "H 1.797 2.219 -0.001", "H -0.423 1.885 -3.658", "H -0.136 0.915 1.909", "H -3.090 -3.107 0.594", "H -1.881 -4.091 1.482", "H -2.017 -4.189 -0.318", "H -0.445 -1.069 -0.852", "H 3.265 -1.628 -0.764", "H 3.777 -0.475 -1.658", "H 0.239 -0.659 1.727", "H 1.440 0.515 1.738", "H 3.039 0.411 0.412", "H 3.421 1.324 1.643"], "saddle 2": ["O 0.749 0.462 -1.737", "Si -0.879 0.669 -1.492", "O -1.439 1.987 -2.276", "O -1.741 -0.541 -2.166", "O -0.990 0.751 0.097", "Si -1.662 0.864 1.609", "F -1.502 0.734 3.243", "F -1.076 2.448 1.755", "F -3.222 1.287 1.407", "F -1.959 -0.819 1.596", "C 0.785 -3.671 -1.228", "C 0.319 -2.829 -0.082", "O 1.035 -2.462 0.843", "O -0.963 -2.487 -0.165", "O 0.915 -0.008 2.022", "O 2.190 1.327 0.275", "O 1.078 3.600 0.577", "H -1.250 -1.905 0.589", "H -1.051 2.851 -2.071", "H 1.815 2.286 0.373", "H 1.231 -0.038 2.938", "H 0.102 -4.521 -1.373", "H 1.809 -4.022 -1.056", "H 0.750 -3.059 -2.144", "H -1.626 -1.417 -1.755", "H 0.230 3.286 0.962", "H 0.843 4.001 -0.276", "H 1.751 0.786 1.040", "H 0.903 -0.943 1.701", "H 1.761 0.968 -0.563", "H 1.096 0.417 -2.641"], "intermediate 2": ["O 0.335 0.705 -2.203", "Si 1.004 1.448 -0.879", "O 2.545 0.943 -0.629", "O 1.084 3.034 -1.266", "O 0.019 1.038 0.303", "Si -0.468 1.336 1.914", "F -0.814 1.463 3.557", "F 0.356 2.800 1.973", "F -1.935 2.055 1.464", "F -1.222 -0.228 1.935", "C 1.255 -3.127 -0.975", "C 0.878 -2.209 0.141", "O 1.696 -1.585 0.818", "O -0.431 -2.086 0.321", "O 1.151 0.438 2.465", "O -1.745 -0.749 -1.747", "O -3.293 0.792 -0.523", "H -0.666 -1.394 1.007", "H 2.651 0.076 -0.201", "H -0.932 -0.195 -2.010", "H 1.163 0.170 3.399", "H 0.622 -4.025 -0.969", "H 2.316 -3.391 -0.912", "H 1.070 -2.593 -1.923", "H 1.518 3.642 -0.649", "H -2.810 1.284 0.180", "H -3.659 1.469 -1.115", "H -1.410 -1.400 -1.086", "H 1.366 -0.371 1.917", "H -2.404 -0.096 -1.235", "H 0.761 0.754 -3.072"], "saddle 3": ["O -0.167 2.012 -2.752", "Si 0.770 1.493 -1.525", "O 1.485 0.171 -2.140", "O 1.860 2.595 -1.034", "O -0.196 1.081 -0.227", "Si -0.126 1.365 1.604", "F -0.001 1.552 3.250", "F 0.608 2.848 1.325", "F -1.672 2.006 1.548", "F -0.705 -0.216 1.768", "C 1.578 -3.772 -0.629", "C 1.235 -2.521 0.112", "O 1.959 -1.517 0.108", "O 0.081 -2.557 0.744", "O 1.583 0.591 1.593", "O -3.849 0.413 0.937", "O -2.087 -0.301 -0.896", "H -0.156 -1.683 1.145", "H 1.851 -0.477 -1.508", "H -3.237 1.081 1.305", "H 1.761 -0.237 1.041", "H 1.070 -3.728 -1.608", "H 1.207 -4.657 -0.096", "H 2.660 -3.831 -0.796", "H 1.666 3.042 -0.190", "H -2.850 -0.082 -0.279", "H -1.091 0.437 -0.539", "H -4.620 0.914 0.628", "H 2.366 1.166 1.582", "H -2.384 -0.064 -1.790", "H -0.598 2.877 -2.682"], "intermediate 3": ["O -1.497 -2.342 1.573", "Si -0.310 -1.240 1.463", "O 0.184 -0.816 2.934", "O 0.860 -1.860 0.500", "O -0.839 0.079 0.575", "Si -0.707 2.031 0.663", "F -2.356 2.047 0.453", "F -0.453 1.959 -1.013", "F -0.559 3.684 0.691", "F -0.807 1.893 2.312", "C -1.396 -1.781 -3.831", "C -1.223 -0.810 -2.709", "O -1.753 -0.946 -1.602", "O -0.439 0.213 -2.992", "O 1.107 1.820 0.801", "O 2.247 0.168 -0.836", "O 2.065 1.151 3.180", "H -2.241 -2.198 2.178", "H 0.880 -0.130 3.081", "H 1.341 -2.658 0.770", "H -0.393 0.848 -2.231", "H -2.116 -2.561 -3.556", "H -1.727 -1.249 -4.735", "H -0.418 -2.237 -4.057", "H -1.252 -0.219 -0.308", "H 1.506 1.659 1.703", "H 1.584 1.230 0.120", "H 1.918 0.268 -1.743", "H 1.846 -0.667 -0.508", "H 1.949 1.779 3.913", "H 2.997 0.881 3.209"], "saddle 4": ["O -1.216 -2.952 1.602", "Si -0.331 -1.585 1.439", "O 0.312 -1.233 2.889", "O 0.791 -1.925 0.275", "O -1.161 -0.296 0.900", "Si -0.432 2.717 0.511", "F -2.036 2.448 0.414", "F -0.287 2.268 -1.109", "F -0.124 4.278 0.218", "F -0.542 2.881 2.159", "C -1.309 -1.793 -3.690", "C -1.301 -0.756 -2.610", "O -2.025 -0.788 -1.618", "O -0.421 0.214 -2.814", "O 1.035 1.850 0.765", "O 2.109 0.219 -0.765", "O 1.797 1.078 3.118", "H -1.852 -3.019 2.330", "H 0.836 -0.406 3.004", "H 1.320 -2.733 0.353", "H -0.452 0.892 -2.095", "H -2.100 -2.529 -3.510", "H -1.448 -1.310 -4.669", "H -0.327 -2.293 -3.707", "H -1.518 -0.350 -0.019", "H 1.344 1.619 1.703", "H 1.489 1.198 0.053", "H 1.865 0.342 -1.696", "H 1.676 -0.627 -0.488", "H 1.557 1.662 3.857", "H 2.754 0.930 3.200"], "the products' complex": ["O 1.828 1.457 -1.992", "Si 1.732 2.058 -0.490", "O 2.470 1.094 0.637", "O 2.444 3.520 -0.609", "O 0.195 2.172 0.060", "Si 0.142 -2.044 -1.730", "F -1.565 -2.103 -1.403", "F 1.790 -2.037 -2.024", "F -0.058 -3.322 -2.720", "F 0.402 -2.376 -0.154", "C -0.603 -1.862 2.948", "C 0.031 -0.721 2.224", "O 1.335 -0.655 2.305", "O -0.630 0.134 1.613", "O -2.669 -0.301 0.099", "O 0.023 -0.489 -2.290", "O -1.948 1.485 -1.536", "H 1.224 0.693 -2.190", "H 3.373 0.780 0.473", "H 2.577 4.046 0.193", "H -1.974 -0.171 0.827", "H 0.068 -2.730 2.984", "H -0.802 -1.533 3.982", "H -1.560 -2.120 2.477", "H -2.545 2.171 -1.872", "H -2.497 0.486 -0.559", "H -0.092 1.472 0.702", "H -0.831 -0.022 -2.223", "H -2.361 -1.102 -0.412", "H 1.717 0.077 1.735", "H -1.216 1.942 -1.058"]}, "run_times": ["search by a learned potential (OrbMol-v2) plus a model of solvation (31 atoms): 660 s on 32 vCPUs (AMD EPYC).", "convergence of saddles, with the descents to their ends, by B3LYP-D4 in C-PCM water, in PySCF, 6 runs (31 atoms): 719 to 1,447 s each on 16 vCPUs (AMD EPYC, Intel Xeon).", "relaxation of the lowest candidates by B3LYP-D4 in C-PCM water, in PySCF, 8 runs (31 atoms): 53 to 864 s each on 16 vCPUs (AMD EPYC, Intel Xeon).", "vibrations by B3LYP-D4 in C-PCM water, in PySCF, 9 runs (31 atoms): 862 to 1,413 s each on 32 vCPUs (AMD EPYC, Intel Xeon).", "def2-TZVPD single points in PySCF, in four functionals in SMD water, and in ωB97M-V also in C-PCM and a vacuum, 11 runs (31 atoms): 967 to 1,415 s each on 8 vCPUs (AMD EPYC, Intel Xeon).", "search by a learned potential (OrbMol-v2) plus a model of solvation, 3 runs (12 to 19 atoms): 83 to 799 s each on 16 vCPUs (AMD EPYC, Intel Xeon).", "relaxation of the lowest candidates by B3LYP-D4 in C-PCM water, in PySCF, 6 runs (2 to 19 atoms): 12 to 435 s each on 4 vCPUs (AMD EPYC, Intel Xeon).", "vibrations by B3LYP-D4 in C-PCM water, in PySCF, 3 runs (12 to 19 atoms): 113 to 224 s each on 16 vCPUs (AMD EPYC).", "def2-TZVPD single points in PySCF, in four functionals in SMD water, and in ωB97M-V also in C-PCM and a vacuum, 6 runs (2 to 19 atoms): 11 to 358 s each on 4 vCPUs (AMD EPYC, Intel Xeon).", "search by a learned potential (OrbMol-v2) plus a model of solvation, 3 runs (2 to 9 atoms): 11 to 208 s each on 4 vCPUs (AMD EPYC, Intel Xeon).", "vibrations by B3LYP-D4 in C-PCM water, in PySCF, 3 runs (2 to 9 atoms): 7 to 62 s each on 4 vCPUs (AMD EPYC)."]}